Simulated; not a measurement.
{"molecule": "HfH2F", "what": "The cross section and rate for the ionisation of fluorodihydridohafnium by electrons, with its polarisability, in the gas", "formula": "H2FHf", "about": "Each species is calculated as one molecule in vacuum, in its lowest form found. Molecules are chosen to fill series, and some have never been made.", "series": ["The ions of MH2F, in the gas", "The ions of HfFX2, in the gas", "The ions of HfH2X, in the gas", "The ions of HfHₙF, in the gas", "The ions of HfH₃₋ₙFₙ, in the gas", "The ions of HfH2Fₙ, in the gas"], "method": {"structure": "The lowest form found of the neutral, a doublet, from starts that the learned potential OrbMol-v2 proposed. It was relaxed in ωB97X-D3(BJ), in PySCF.", "cross_section": "The binary-encounter-Bethe (BEB) model of Kim and Rudd (Phys. Rev. A 50, 3954), a formula with no fitted constant, on the binding and kinetic energies of Hartree–Fock orbitals from PySCF 2.15.1. Those are in def2-TZVP. The level with the largest share (100%) of the orbital that ωB97X-D3(BJ)'s ion lacks is moved to ωB97M-V's vertical ionisation energy, as is any that lies above that, and the others keep Hartree–Fock's energies, which are often too deep. The rates depend strongly on those levels, so they're rougher than the peak. It's the total over all the ions that a collision gives, but leaves out excitation followed by autoionisation. Orbitals of like energies are listed together. Atoms beyond Ne have that basis uncontracted, and SBKJC core potentials, after Huo and Kim (Chem. Phys. Lett. 319, 576). Ionisation from those cores is left out.", "on_G₀W₀'s_levels": "The same sum, on ωB97X-D3(BJ)'s orbitals in that basis, with their binding energies from PySCF's G₀W₀ (density-fitted, by analytic continuation), and with no level moved. Each estimates a band of the photoelectron spectrum, without spin–orbit coupling, though beyond about 20 eV a real band often breaks up into satellites. Levels that DFT puts deeper than 40 eV only keep DFT's energies, and are marked so. A level's make-up is Löwdin's, in the free atoms' orbitals. Each spin has levels of its own, which only roughly stand for the ion's multiplets.", "dipole_and_polarisability": "ωB97M-V without its VV10 term, in PySCF, with all electrons in x2c-TZVPPall and diffuse functions. The polarisability is the electronic part alone, from the dipole in small static fields."}, "checks_against_measurements": ["On 1 measured peak cross section of a transition metal's compound, BEB on Hartree–Fock's levels is off by 0.30 Å² (2.0%), but that is too few to judge. BEB on G₀W₀'s levels is off by 9.7%.", "The rates, and the cross sections away from the peak, aren't checked.", "On 23 measured first photoelectron bands of transition metals' compounds (mostly closed shells), G₀W₀ is off by a mean of 0.25 eV (2.6%) and at most 0.7 eV, which passes the limit of 5% that was set beforehand. Their deeper levels aren't checked.", "On 16 measured polarisabilities (of hydrides, halides, three metallocenes and OsO4), ωB97M-V is off by a mean of 0.31 Å³ (3.6%), which passes the limit of 6% that was set beforehand, as do its trends. It had no case like this one, so this counts as unchecked."], "doubts": ["Some of these results are doubtful; see the notes after them."], "vertical_ionisation_energy_eV": {"ωB97M-V": 7.94, "PBE0-D3(BJ)": 8.04, "r²SCAN-D4": 8.15, "B2GP-PLYP-D3(BJ)": 7.97, "CCSD(T)": 7.92}, "Hartree–Fock_orbitals_[binding_eV,kinetic_eV,electrons]": [[8.5, 26.7, 1, "moved to the ionisation energy"], [11.2, 17.8, 2], [12.3, 15.6, 2], [17.2, 79.2, 4], [17.9, 82.5, 2], [40.8, 98.9, 2], [44.8, 44.0, 2], [46.0, 43.2, 2], [46.6, 51.4, 2], [82.2, 33.1, 2], [714.8, 1013.4, 2]], "BEB_cross_section_Å²": {"8 eV": 0.00708, "10 eV": 0.269, "12 eV": 0.623, "15 eV": 1.61, "20 eV": 3.05, "30 eV": 4.89, "50 eV": 6.1, "70 eV": 6.35, "100 eV": 6.16, "200 eV": 4.95, "500 eV": 2.98, "1000 eV": 1.83}, "its_peak": {"eV": 71, "Å²": 6.35}, "BEB_rate_coefficient_for_Maxwellian_electrons_m³_per_s": {"kT = 2 eV": {"value": 3.6e-16, "with_the_methods'_highest_and_lowest_ionisation_energies": [3.3e-16, 3.7e-16]}, "kT = 3 eV": {"value": 2.3e-15, "with_the_methods'_highest_and_lowest_ionisation_energies": [2.1e-15, 2.3e-15]}, "kT = 5 eV": {"value": 1.2e-14, "with_the_methods'_highest_and_lowest_ionisation_energies": [1.1e-14, 1.2e-14]}, "kT = 10 eV": {"value": 5.2e-14, "with_the_methods'_highest_and_lowest_ionisation_energies": [5.1e-14, 5.2e-14]}}, "on_G₀W₀'s_levels": {"G₀W₀_levels_[binding_eV,kinetic_eV,electrons,make-up]": [[7.8, 26.9, 1, "70% Hf 5d, 27% Hf 6s"], [10.6, 19.3, 2, "74% H 1s"], [11.8, 16.5, 2, "58% H 1s, 24% Hf 6s"], [15.3, 79.5, 4, "92% F 2p"], [15.8, 82.8, 2, "89% F 2p"], [35.5, 106.4, 2, "86% F 2s"], [41.4, 43.7, 3, "99% Hf 5p", "DFT's"], [42.1, 44.5, 3, "94% Hf 5p", "DFT's"], [73.9, 33.6, 2, "99% Hf 5s", "DFT's"], [673.4, 1012.9, 2, "100% F 1s", "DFT's"]], "BEB_cross_section_Å²": {"8 eV": 0.024, "10 eV": 0.296, "12 eV": 0.77, "15 eV": 1.86, "20 eV": 3.55, "30 eV": 5.51, "50 eV": 6.81, "70 eV": 7.06, "100 eV": 6.83, "200 eV": 5.47, "500 eV": 3.28, "1000 eV": 2.01}, "its_peak": {"eV": 70, "Å²": 7.06}, "BEB_rate_coefficient_for_Maxwellian_electrons_m³_per_s": {"kT = 2 eV": 4.3e-16, "kT = 3 eV": 2.7e-15, "kT = 5 eV": 1.4e-14, "kT = 10 eV": 5.9e-14}, "agreement": "Its first level, at 7.81 eV, is 1% below ωB97M-V's vertical ionisation energy without its spin–orbit shift. Its peak is 11% above that on Hartree–Fock's levels, and its rate at kT = 3 eV is 18% above theirs."}, "in_ωB97M-V": {"dipole_moment_D": 0.4, "mean_polarisability_Å³": 7.98}, "atoms_in_ωB97X-D3(BJ)_Å": "Hf 0.000 0.000 0.000; H 0.431 -1.823 0.141; H -1.704 0.555 -0.563; F 1.279 1.304 0.526", "notes_on_the_results": {"doubts": ["HfH2F keeps 1 imaginary mode, of up to 115i cm⁻¹, which pushing the atoms that way didn't remove."]}, "run_times": ["ωB97X-D3(BJ) relaxations of a neutral species, with its vibrations, and its single points in four functionals and with spin–orbit coupling, and its ions at that structure, its Hartree–Fock orbitals and its dipole in small fields, in PySCF (4 atoms): 294 s on 4 vCPUs (AMD EPYC).", "ωB97X-D3(BJ) single points of a neutral and its cation, with the neutral's Hartree–Fock orbitals and G0W0 levels, in PySCF (4 atoms): 13 s on 4 vCPUs (AMD EPYC)."]}